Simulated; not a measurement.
{"formula": "RhPd15Cu4", "space_group": "P4/mmm", "property": "Bader charges", "method": {"name": "r²SCAN, with Bader's analysis of the density", "program": "our DFT code", "known_error": "In our tests on over 100 crystals, our DFT code's and VASP's mean charges of an element differed by 0.01 e in the median, and by about 0.3 e at most, in perchlorates, where our DFT code's match a calculation with all the electrons."}, "notes": ["Sites are numbered by element in the order of the structure's list, and are given only where an element's atoms differ by 0.05 e or more.", "A Bader charge is not an oxidation state: in a salt it's usually smaller, and in an alloy it also counts how the atoms share the space.", "Our own script averages the atoms' charges, and gives any maximum of the density on a bond between two like atoms of a non-metal or metalloid to those atoms.", "Electrons between the atoms, as in an electride, count as an atom's unless the density has a maximum there.", "The remaining notes are on the crystal's structure and ground state.", "r²SCAN can give a metal moments that are too large, or that the real one lacks, and can choose the wrong order."], "caution": "The crystal's structure or ground state is in some doubt; see the notes after the results.", "values": {"mean_charges_e": {"Rh": 0.14, "Pd": -0.09, "Cu": 0.31}, "charges_of_unlike_sites_e": {"Pd1": -0.04, "Pd2": -0.11, "Pd3": -0.1, "Pd4": -0.1, "Pd5": -0.07, "Pd6": -0.11}, "mean_basin_volumes_Å3": {"Rh": 14.7, "Pd": 15.1, "Cu": 11.2}}, "structure": {"cell": {"a": 3.855, "c": 19.204}, "sites": [["Rh", "1a", 0, 0, 0], ["Pd", "1c", 0.5, 0.5, 0], ["Pd", "2e", 0, 0.5, 0.5], ["Pd", "2h", 0.5, 0.5, 0.2021], ["Pd", "2h", 0.5, 0.5, 0.4009], ["Pd", "4i", 0, 0.5, 0.1024], ["Pd", "4i", 0, 0.5, 0.3016], ["Cu", "2g", 0, 0, 0.2025], ["Cu", "2g", 0, 0, 0.4007]], "relaxed_in": "r²SCAN", "starting_structure": "a calculated one from the Alexandria database"}, "ground_state": {"method": "r²SCAN", "program": "our DFT code", "energy_above_hull_meV_per_atom": 17, "magnetic_order": "ferromagnetic", "kind_of_order_is_decided_in_this_method": false}, "notes_on_the_results": {"notes": ["The remaining notes are on the crystal's structure and ground state.", "The magnetic order is undecided, since the lowest states are too close to rank with confidence.", "The ground state leaves out spin–orbit coupling, which is strong on Rh, and can change or remove the moments, and with them the order and any gap."]}, "run_times": {"this_property": ["Our DFT code, r²SCAN single point with Bader charges (20 atoms, 784 k-points, spin-polarised): 4.9 min on 16 vCPUs (Intel Xeon)."]}}